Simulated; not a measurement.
{"formula": "Na2HPO4·H2O", "space_group": "P-1", "property": "refractive index and optical absorption", "method": {"name": "r²SCAN by independent particles, moved to HSE06's gap, without excitons, local fields, phonons or spin–orbit coupling", "program": "dft", "known_error": "In our tests on 54 crystals with direct gaps over 1.2 eV, it missed the refractive index measured below the gap by 3% on average, while Abbe numbers were about a quarter too high, and absorption near the edge was often only half the measured."}, "notes": ["The onsets share the error of HSE06's gap. In our tests on 19 crystals other than halides to which it gave over 6 eV, HSE06 missed the measured gap, mostly an edge of absorption, by 0.65 eV on average, and was usually too narrow.", "The remaining notes are on the crystal's structure and ground state.", "The gap in r²SCAN is typically 20 to 30% too narrow, by our tests."], "structure": {"cell": {"a": 5.547, "b": 5.689, "c": 7.894, "alpha": 103.38, "beta": 107.89, "gamma": 102.33}, "sites": [["Na", "2i", 0.0166, 0.1647, 0.2147], ["Na", "2i", 0.2329, 0.7771, 0.4301], ["H", "2i", 0.2505, 0.3623, 0.9437], ["H", "2i", 0.3007, 0.7829, 0.1156], ["H", "2i", 0.4454, 0.0719, 0.1589], ["P", "2i", 0.3695, 0.4151, 0.7057], ["O", "2i", 0.2048, 0.2682, 0.8084], ["O", "2i", 0.2715, 0.9414, 0.0992], ["O", "2i", 0.2707, 0.6413, 0.6883], ["O", "2i", 0.3038, 0.2142, 0.5203], ["O", "2i", 0.3323, 0.5058, 0.1715]], "relaxed_in": "r²SCAN", "starting_structure": "a calculated one from the Materials Project"}, "values": {"refractive_index_at_long_wavelengths": 1.51, "electronic_permittivity": 2.28, "refractive_index_at_589_nm": 1.52, "refractive_index_at_589_nm_by_polarisation": {"at 31° from a": 1.5, "at 42° from b": 1.52, "at 50° from b": 1.54}, "birefringence_at_long_wavelengths": 0.038, "birefringence_at_589_nm": 0.039, "abbe_number": 81, "onset_of_direct_absorption_at_1_per_μm_eV": 7.66, "onset_above_band_gap_eV": 0.83, "onset_of_direct_absorption_at_10_per_μm_eV": 8.5, "direct_absorption_at_589_nm_per_μm": 0, "efficiency_of_an_ideal_solar_cell_0.5_μm_thick_by_direct_absorption_percent": 0.0}, "ground_state": {"method": "r²SCAN", "program": "dft", "energy_above_hull_meV_per_atom": 0, "magnetic_order": "none"}, "notes_on_the_results": {"notes": ["Every transition is moved up by 1.14 eV, which makes the least direct gap 6.84 eV, as in HSE06. That is also its band gap, to within 0.02 eV.", "The transition across r²SCAN's least direct gap, at Γ, is weak: its Kane energy 2|p|²/m is 0.06 eV, as a mean over polarisations. The first transition at that point whose mean Kane energy is 1 eV or more lies 0.97 eV higher.", "Direct absorption that is under 1 per μm, but can still matter in a thick piece, begins at the least direct gap of 6.84 eV.", "Some polarisation reaches 1 per μm at 7.40 eV, and at 7.81 eV all of them do, a spread of 0.41 eV. The first polarisation lies at 37° from a and the last at 29° from b, 70° apart.", "Up to 14 eV, the mean ε₂, smoothed, has a peak of 2.3 at 11.3 eV."]}, "run_times": {"this_property": ["HSE06 single point with band energies (22 atoms, 36 k-points, bands at 7 k-points): 24 s on 16 vCPUs (AMD EPYC).", "r²SCAN single point with independent-particle optics, 2 runs (22 atoms, 80 k-points): 12 s (1 k-point for the optics, 39 empty bands) and 82 s (57 empty bands) on 16 vCPUs (AMD EPYC).", "Together these used 31 vCPU-minutes."]}}